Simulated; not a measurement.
{"formula": "KFeF4", "space_group": "Pnma", "property": "band gap", "method": {"name": "HSE06, without phonons or spin–orbit coupling", "program": "dft", "known_error": "In our tests on 44 magnetic insulators of 3d metals, HSE06 missed the measured gap, mostly an edge of absorption, by 0.7 eV on average, and was usually too wide."}, "notes": ["Excitations within a partly filled d shell can absorb light far below this gap.", "Coordinates of k are in the reciprocal axes of the conventional cell.", "The remaining notes are on the crystal's structure and ground state.", "A measured crystal that otherwise matches it is reported with a distortion to a lower symmetry, which the calculated one lacks.", "r²SCAN+U can choose the wrong magnetic order, or give one to a crystal that really has none."], "values": {"band_gap_eV": 4.93, "gap_type": "direct", "valence_top_at": "zone-boundary point k = (0, 0.5, 0.5)", "conduction_bottom_at": "zone-boundary point k = (0, 0.5, 0.5)", "least_direct_gap_eV": 4.93, "sizes_of_the_largest_moments_within_atomic_spheres_μB": {"Fe": 4.07, "F": 0.11}}, "structure": {"cell": {"a": 12.21, "b": 7.607, "c": 7.793}, "sites": [["K", "4c", 0.0138, 0.25, 0.1241], ["K", "4c", 0.0276, 0.25, 0.6253], ["Fe", "8d", 0.248, 0.5008, 0.3745], ["F", "4c", 0.2829, 0.25, 0.3379], ["F", "4c", 0.2887, 0.25, 0.9112], ["F", "8d", 0.0966, 0.0468, 0.3657], ["F", "8d", 0.101, 0.0496, 0.884], ["F", "8d", 0.2463, 0.0408, 0.6244]], "relaxed_in": "r²SCAN+U (U = 2.5 eV on Fe)", "starting_structure": "a calculated one from the Materials Project"}, "ground_state": {"method": "r²SCAN+U", "program": "dft", "energy_above_hull_meV_per_atom": 0, "band_gap_eV": 3.62, "magnetic_order": "antiferromagnetic"}, "run_times": {"this_property": ["HSE06 single point with band energies (48 atoms, 8 k-points, bands at 4 k-points, spin-polarised): 2.5 min on 32 vCPUs (Intel Xeon)."]}}